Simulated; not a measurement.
{"formula": "Ge2As2Te5", "space_group": "P-3m1", "property": "band gap", "method": {"name": "HSE06, without phonons or spin–orbit coupling, but for the values that name the coupling", "program": "dft"}, "notes": ["HSE06's band edges were sought on its k-mesh, at points where the ground state's bands lie at or near their edges, and where its own levels pointed to a narrower gap. So a place that symmetry doesn't fix is usually taken from those bands, and is only rough.", "The change that spin–orbit coupling makes to the gap is from HSE06 made self-consistent with it.", "In our tests on 16 gaps under 4 eV, HSE06 with the coupling was 0.2 eV narrower than measured on average, and it can be 1 eV narrower in an ionic crystal.", "Coordinates of k are in the reciprocal axes of the conventional cell.", "The remaining notes are on the crystal's structure and ground state.", "The ground state's two gaps alone don't show whether spin–orbit coupling has inverted the bands."], "structure": {"cell": {"a": 4.117, "c": 16.741}, "sites": [["Ge", "2d", "1/3", "2/3", 0.1053], ["As", "2c", 0, 0, 0.3181], ["Te", "1a", 0, 0, 0], ["Te", "2d", "1/3", "2/3", 0.4101], ["Te", "2d", "1/3", "2/3", 0.7925]], "relaxed_in": "r²SCAN+rVV10", "starting_structure": "a calculated one from the Materials Project"}, "values": {"band_gap_eV": 0.48, "gap_type": "indirect", "valence_top_at": "near k = (0, 0.2, 0.16)", "conduction_bottom_at": "near k = (0.06, 0.05, 0)", "least_direct_gap_eV": 0.59, "least_direct_gap_at": "near k = (0.05, 0.05, 0)", "band_gap_with_spin_orbit_eV": 0.35, "least_direct_gap_with_spin_orbit_eV": 0.4}, "ground_state": {"method": "r²SCAN+rVV10", "program": "dft", "energy_above_hull_meV_per_atom": 30, "band_gap_eV": 0.28, "band_gap_with_spin_orbit_eV": 0.16, "magnetic_order": "none"}, "notes_on_the_results": {"notes": ["At their nearest, the two edges' k-points lie 0.23 Å⁻¹ apart."], "on_the_method": {"known_error": "In our tests on 27 semiconductors to which it gave under 1 eV, HSE06 missed the measured gap by 0.2 eV on average."}}, "run_times": {"this_property": ["HSE06 single point with band energies, 12 runs (9 atoms): from 79 s (36 k-points, bands at 7 k-points) to 6.6 min (98 k-points, bands at 21 k-points) on 16 vCPUs, summing to 42 min.", "HSE06+SOC single point with band energies, 4 runs (9 atoms, 72 k-points): from 3.3 min (bands at 2 k-points) to 12 min (bands at 9 k-points) on 32 vCPUs, summing to 29 min.", "Together these used 27 vCPU-hours."]}}